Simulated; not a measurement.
{"formula": "LiH", "space_group": "Fm-3m", "property": "sound speeds, the Debye temperature, and rough estimates of the thermal conductivity", "method": {"name": "Christoffel's equation for sound, starting from the crystal as relaxed in AM05", "program": "VASP 6.6.1", "run_in": "AM05", "by_quantity": ["Debye temperature, longitudinal speed of sound, transverse speed of sound: AM05, from the elastic constants"], "in_general": "The elastic constants, from strained cells in the ground state's own method, give the speeds and the Debye temperature. Cahill's model gives the conductivity of a glass, and Slack's formula a rough one for the crystal, with no scattering calculated and the anharmonicity guessed from Poisson's ratio. In our test on 51 measured crystals, with r²SCAN's elastic constants, Slack's was typically off by a factor of 2.6, either way. The ground state's own program gives the stresses. Our own scripts fit the elastic constants to them, and apply the published formulas."}, "values": {"longitudinal_sound_speed_of_a_polycrystal_in_km/s": 10.63, "shear_sound_speed_of_a_polycrystal_in_km/s": 7.26, "Debye_mean_of_the_sound_speeds_in_km/s": 7.9, "highest_sound_speed_in_any_direction_in_km/s": 10.91, "lowest_sound_speed_in_any_direction_in_km/s": 6.83, "acoustic_impedance_of_a_polycrystal_in_MRayl": 8.7, "Debye_temperature_from_the_elastic_constants_in_K": 1175, "least_lattice_thermal_conductivity_at_300_K_by_Cahill's_model_in_W/(m_K)": 1.88, "lattice_thermal_conductivity_at_300_K_by_Slack's_formula_in_W/(m_K)": 120.3}, "structure": {"cell": {"a": 4.005}, "sites": [["Li", "4a", 0, 0, 0], ["H", "4b", 0.5, 0.5, 0.5]], "relaxed_in": "AM05", "starting_structure": "a measured one, of the deuterated compound, from the Crystallography Open Database"}, "notes_on_the_results": {"notes": ["Sound, from the elastic constants by VASP's AM05: in a polycrystal 10.63 km/s lengthwise and 7.26 in shear, from a bulk modulus of 35.0 GPa, a shear modulus of 43.3 GPa and a density of 0.82 g/cm³. Its acoustic impedance is 8.7 MRayl.", "The three waves' speeds in km/s are 10.24, 7.57 and 7.57 along a. Over all directions they range from 6.83 to 10.91.", "Debye temperature: 1175 K, from a mean speed of 7.90 km/s, which is over the single crystal's directions and weights the slowest waves most.", "Cahill's model gives 1.88 W/(m K) at 300 K for the conductivity that its lattice would have as a glass, which is roughly the least that it could have.", "Slack's formula gives 120 W/(m K) at 300 K, for 2 atoms in the primitive cell and a Grüneisen parameter of 0.88, which is only guessed from Poisson's ratio, 0.06. No scattering of phonons was calculated."]}, "run_times": {"this_calculation": ["The learned potential PET-OMat, finite-difference Hessian to precondition DFT's relaxation, 2 runs (2 atoms): 1 s each on 4 vCPUs (AMD EPYC).", "VASP, AM05 relaxation in a fixed cell for the elastic constants, 2 runs (2 atoms, 10×10×10 k-mesh, 1 step): 6 to 8 s each on 16 vCPUs.", "Together these used 3.9 vCPU-minutes."]}}